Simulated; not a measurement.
{"formula": "TiNbMo6", "space_group": "Amm2", "property": "plasma frequency and Fermi velocity", "method": {"name": "r²SCAN", "program": "The DFT code and BoltzTraP2 26.3.1", "known_error": "In our tests on 28 metals, its plasma frequencies missed the measured ones by 13% in the median and were mostly too high, most of all in the magnets Fe and FeSn, at 1.7 and 2.6 times the measured."}, "notes": ["BoltzTraP2 interpolated the bands from 1793 irreducible k-points. The sums over the Fermi surface are at 300 K, without spin–orbit coupling. The plasma frequency is Drude's, unscreened. All electrons are taken to have one mean free path λ, which isn't calculated. Correlations that make electrons heavier are left out."], "values": {"plasma_frequency_eV": 6.57, "rms_fermi_velocity_1e5_m_per_s": 7.04, "resistivity_times_mean_free_path_1e-16_ohm_m2": 8.58, "lowest_plasma_frequency_eV": 6.18, "highest_plasma_frequency_eV": 7.11, "resistivity_times_mean_free_path_along_best_axis_1e-16_ohm_m2": 7.64, "resistivity_times_mean_free_path_along_worst_axis_1e-16_ohm_m2": 9.65}, "structure": {"cell": {"a": 4.475, "b": 6.335, "c": 8.951}, "sites": [["Ti", "2a", 0, 0, 0], ["Nb", "2b", 0.5, 0, 0.2476], ["Mo", "2a", 0, 0, 0.5001], ["Mo", "2b", 0.5, 0, 0.7524], ["Mo", "4d", 0, 0.247, 0.7504], ["Mo", "4e", 0.5, 0.248, 0.4995]], "relaxed_in": "r²SCAN", "starting_structure": "a calculated one from the Alexandria database"}, "ground_state": {"method": "r²SCAN", "program": "dft", "energy_above_hull_meV_per_atom": 27, "magnetic_order": "none"}, "notes_on_the_results": {"notes": ["The plasma frequency is 7.11 eV along b, 6.37 along c and 6.18 along a, with a root mean square of 6.57. On their own k-mesh, these sums have 0.53 states per eV and atom at the Fermi level.", "The resistivity times λ is 7.64 × 10⁻¹⁶ Ω m² along b, 8.68 along c and 9.65 along a, with a harmonic mean of 8.58."]}, "run_times": {"this_property": ["r²SCAN single point with band energies (8 atoms, 360 k-points, bands at 115 k-points): 22 s on 4 vCPUs (AMD EPYC).", "r²SCAN single point with band energies, 7 runs (8 atoms, 360 k-points): from 13 s to 27 s (both of those: bands at 320 k-points) on 16 vCPUs, summing to 2.2 min.", "BoltzTraP2, band interpolation and Boltzmann transport, 4 runs (8 atoms, 10 bands): from 10 s (115 irreducible k-points) to 23 s (1,793 irreducible k-points) on 4 vCPUs (AMD EPYC), summing to 57 s.", "Together these used 40 vCPU-minutes."]}}